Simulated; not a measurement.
{"formula": "Li4MgNi3O8", "space_group": "P2/c", "property": "magnetic ground state among collinear orders", "method": {"name": "r²SCAN+U (U = 2.4 eV on Ni)", "program": "dft", "known_error": "On oxides and halides with a U in our tests, it told rightly whether a magnet has a net moment or is an antiferromagnet in 158 of 184, missed measured ordered moments by 0.3 μB on average, and gave an order to 10 of 11 that really have none. Its competing phases and elements may have used any of our builds. Put on one zero, their energies agreed within 0.13 meV per atom in nine of ten, but about one magnetic run in fifty ended in another state."}, "notes": ["The moments are spins alone, and a site's is that within a sphere whose radius is about 0.4 of its atom's shortest bond.", "A label such as Ni1 counts that element's sites, in the structure's order.", "In our tests on oxides, the gap in r²SCAN with a U missed measured ones by 0.5 eV on average, and was about as often too wide as too narrow."], "caution": "Some of these results are doubtful; see the notes after them.", "values": {"magnetic_order": "ferromagnetic", "kind_of_order_is_decided_in_this_method": true, "net_moment_μB_per_formula_unit": 2.0, "magnetisation_T": 0.17, "site_moments_μB": {"Ni1": 0.99, "Ni3": 0.97, "O1": 0.14, "O2": -0.09, "O3": -0.04, "O4": -0.04}, "list_of_orders": [{"order": "parallel spins", "energy_meV_per_magnetic_atom": 0}, {"order": "spins opposed in none of the Ni1–Ni3 pairs at 2.87 Å, none at 4.94 Å and all at 4.99 Å", "energy_meV_per_magnetic_atom": 2.7}, {"order": "spins opposed in half of the Ni1–Ni3 pairs at 2.87 Å, half at 4.94 Å and half at 4.99 Å", "energy_meV_per_magnetic_atom": 3.2}, {"order": "spins opposed in none of the Ni1–Ni3 pairs at 2.87 Å, all at 4.94 Å and none at 4.99 Å", "energy_meV_per_magnetic_atom": 4.4}, {"order": "spins opposed in all of the Ni1–Ni3 pairs at 2.87 Å, all at 4.94 Å and all at 4.99 Å", "energy_meV_per_magnetic_atom": 6.8}]}, "structure": {"cell": {"a": 5.729, "b": 5.708, "c": 9.941, "beta": 124.69}, "sites": [["Li", "2a", 0, 0, 0], ["Li", "2c", 0, 0.5, 0], ["Li", "2e", 0, 0.2431, 0.25], ["Li", "2e", 0, 0.7492, 0.25], ["Mg", "2f", 0.5, 0.2516, 0.25], ["Ni", "2b", 0.5, 0.5, 0], ["Ni", "2d", 0.5, 0, 0], ["Ni", "2f", 0.5, 0.7522, 0.25], ["O", "4g", 0.2546, 0.2267, 0.4947], ["O", "4g", 0.2822, 0.4846, 0.7651], ["O", "4g", 0.2824, 0.2481, 0.0021], ["O", "4g", 0.2859, 0.0123, 0.77]], "relaxed_in": "r²SCAN+U (U = 2.4 eV on Ni)", "starting_structure": "a calculated one from the Materials Project"}, "ground_state": {"method": "r²SCAN+U", "program": "dft", "energy_above_hull_meV_per_atom": 16}, "notes_on_the_results": {"notes": ["By their coarse meshes of k-points, the list's energies can be several meV off.", "This is the lowest state found from 16 collinear starts. The list's distances and energies, per magnetic atom, are from rougher runs with fewer k-points, on the structure relaxed from parallel spins. With the full k-points, and relaxed only where that promised a gain, the best other state lies 2.8 meV per magnetic atom higher. The list leaves out further states, from +4.5 up. The atoms that count as magnetic here are 2/3 of the Ni.", "The electrons with a U may settle in several states, and this is the lowest that a search found in this cell. A run that starts from free atoms' orbitals, with high parallel spins, ends instead in another insulating state with moments of 2.0 μB. That lies 42 meV per atom above the lowest state that a search of the orbitals finds, with both on a starting guess that a learned potential had relaxed and DFT hadn't."]}}